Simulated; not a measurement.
{"formula": "Y2MgPd9", "space_group": "P4/mmm", "property": "electric field gradients and quadrupole couplings", "method": {"name": "r²SCAN", "program": "our DFT code", "known_error": "In our tests on 74 crystals, 83 quadrupole couplings of various elements lay typically 10% from the measured ones, and within 25% four times in five, though small ones can be far off."}, "notes": ["The gradients are for atoms at rest. Vzz is the tensor's principal value of largest size. A coupling is the size of eQVzz/h, for the isotope's tabulated quadrupole moment Q (Stone, IAEA, INDC(NDS)-0833, 2021). A site's number counts its element's sites in the structure's order.", "At Pd1, Pd2, Pd3 and Pd4, a coarser mesh of k-points may change the gradient by up to a quarter, or by 0.04 × 10²¹ V/m² where it is small."], "caution": "Some of these results are doubtful; see the notes after them.", "values": {"sites": {"Y": {"Vzz_1e21_V_per_m2": null}, "Mg": {"Vzz_1e21_V_per_m2": -0.08, "asymmetry": 0.0, "Vzz_axis": "along c", "isotope": "25Mg", "quadrupole_coupling_size_MHz": 0.382, "highest_NQR_line_MHz": 0.115}, "Pd1": {"Vzz_1e21_V_per_m2": -2.34, "asymmetry": 0.0, "isotope": "105Pd", "quadrupole_coupling_size_MHz": 37.3, "highest_NQR_line_MHz": 11.2}, "Pd2": {"Vzz_1e21_V_per_m2": -9.82, "asymmetry": 0.3, "isotope": "105Pd", "quadrupole_coupling_size_MHz": 157, "highest_NQR_line_MHz": 46.2}, "Pd3": {"Vzz_1e21_V_per_m2": -10.9, "asymmetry": 0.0, "isotope": "105Pd", "quadrupole_coupling_size_MHz": 174, "highest_NQR_line_MHz": 52.2}, "Pd4": {"Vzz_1e21_V_per_m2": -6.8, "asymmetry": 0.06, "isotope": "105Pd", "quadrupole_coupling_size_MHz": 109, "highest_NQR_line_MHz": 32.5}}}, "structure": {"cell": {"a": 4.064, "c": 12.02}, "sites": [["Y", "2g", 0, 0, 0.3268], ["Mg", "1a", 0, 0, 0], ["Pd", "1c", 0.5, 0.5, 0], ["Pd", "2e", 0, 0.5, 0.5], ["Pd", "2h", 0.5, 0.5, 0.33], ["Pd", "4i", 0, 0.5, 0.1567]], "relaxed_in": "r²SCAN", "starting_structure": "a calculated one from the Alexandria database"}, "ground_state": {"method": "r²SCAN", "program": "our DFT code", "energy_above_hull_meV_per_atom": 13, "magnetic_order": "none"}, "notes_on_the_results": {"notes": ["In 10²¹ V/m², Vzz comes out as −0.23 (asymmetry 0.00) at Y. That isn't given as a value, since it changes much with the k-points.", "At Mg, a coarser mesh of k-points changes the gradient by 8%.", "The gradient at Pd1, Pd2, Pd3 and Pd4 is what is left of large parts that cancel. In our repeats of gradients over 0.3 × 10²¹ V/m² that passed our other checks, our DFT code's and VASP's sizes differed by over a quarter at 3 of 36 sites of Pd and 12 of 55 of Pt."]}, "run_times": {"this_property": ["Our DFT code, r²SCAN single point with electric field gradients (12 atoms, 968 k-points): 15 s on 16 vCPUs (AMD EPYC).", "Our DFT code, r²SCAN single point with electric field gradients (12 atoms, 432 k-points): 27 s on 4 vCPUs (AMD EPYC).", "Together these used 5.8 vCPU-minutes."]}}